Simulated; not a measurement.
{"formula": "MgTiIrGa", "space_group": "F-43m", "property": "Seebeck coefficient against doping and temperature", "of": {"carriers": "holes"}, "method": {"name": "Boltzmann equation at a constant relaxation time, on r²SCAN's bands with spin–orbit coupling", "program": "The DFT code and BoltzTraP2 26.3.1", "known_error": "In our only tests with gaps over 1 eV in r²SCAN, on three oxides and TiCoSb, whose gaps reach 2.2 eV, it fell short of all 14 measured coefficients, typically by a third."}, "notes": ["BoltzTraP2 interpolated the bands from 144 k-points that symmetry leaves distinct, and misses further points near the edges by about 1 meV.", "In an intermetallic compound of a transition metal, HSE06 can make the gap far too wide.", "Each mass is that of one parabolic band with as many holes and the same conductivity or Seebeck coefficient. Those are of the holes alone, and count the undoped crystal's own among them.", "While one sign of carrier conducts, the coefficient depends on how the relaxation time changes with energy, and not on its length. The second set of values has scattering in proportion to the density of states, which in doped crystals missed measurements by more, nearly always falling short, and sometimes had the wrong sign.", "Doping only moves the Fermi level in the static crystal's bands, which is crude at 10²¹ per cm³. Phonon drag and polarons are left out, and whether the crystal can be so doped or so heated isn't calculated.", "The remaining notes are on the crystal's structure and ground state.", "In an intermetallic compound, boride, carbide or silicide of a transition metal, the gap in r²SCAN can be too wide as well as too narrow."], "caution": "Some of these results are doubtful; see the notes after them.", "structure": {"cell": {"a": 6.202}, "sites": [["Mg", "4a", 0, 0, 0], ["Ti", "4c", 0.25, 0.25, 0.25], ["Ir", "4b", 0.5, 0.5, 0.5], ["Ga", "4d", 0.75, 0.75, 0.75]], "relaxed_in": "r²SCAN", "starting_structure": "a calculated one from the Open Quantum Materials Database"}, "values": {"net_doping_per_cm3": [1e+18, 1e+19, 1e+20, 1e+21], "seebeck_coefficient_microvolt_per_K": {"300 K": [605, 408, 220, 91], "600 K": [731, 533, 339, 176], "900 K": [534, 606, 417, 235]}, "seebeck_coefficient_with_scattering_by_density_of_states_microvolt_per_K": {"300 K": [540, 343, 158, 28], "600 K": [639, 441, 247, 81], "900 K": [607, 507, 314, 136]}, "conductivity_over_relaxation_time_1e18_per_ohm_m_s": {"300 K": [0.029, 0.29, 2.8, 24], "600 K": [0.025, 0.25, 2.4, 22], "900 K": [0.039, 0.22, 2.1, 20]}, "undoped_seebeck_coefficient_microvolt_per_K": {"600 K": 382, "900 K": 292}, "undoped_seebeck_coefficient_with_scattering_by_density_of_states_microvolt_per_K": {"600 K": 832, "900 K": 556}, "undoped_conductivity_over_relaxation_time_1e18_per_ohm_m_s": {"600 K": 0.00037, "900 K": 0.03}, "undoped_carriers_of_each_sign_per_cm3": {"600 K": 1e+16, "900 K": 9.6e+17}, "fermi_level_below_the_valence_band_top_eV": {"300 K": [-0.12, -0.06, 0.01, 0.13], "600 K": [-0.3, -0.18, -0.06, 0.09], "900 K": [-0.48, -0.34, -0.16, 0.04]}, "conductivity_mass_in_electron_masses": {"300 K": [0.96, 0.97, 1.0, 1.2], "600 K": [1.1, 1.1, 1.2, 1.3], "900 K": [1.3, 1.3, 1.3, 1.4]}, "seebeck_mass_in_electron_masses": {"300 K": [2.4, 2.4, 2.5, 3.2], "600 K": [3.1, 3.2, 3.2, 3.9], "900 K": [3.9, 3.9, 4.0, 4.3]}, "highest_power_factor_over_relaxation_time_1e10_W_per_m_K2_s": {"300 K": 20, "600 K": 69, "900 K": 110}, "doping_at_that_power_factor_per_cm3": {"300 K": 1e+21, "600 K": 1e+21, "900 K": 1e+21}, "seebeck_coefficient_at_that_power_factor_microvolt_per_K": {"300 K": 91, "600 K": 176, "900 K": 235}, "with_a_coefficient_of_at_least_100_microvolt_per_K": {"highest_power_factor_over_relaxation_time_1e10_W_per_m_K2_s": {"300 K": 19}, "doping_at_that_power_factor_per_cm3": {"300 K": 7e+20}, "seebeck_coefficient_at_that_power_factor_microvolt_per_K": {"300 K": 101}}, "gap_of_these_bands_eV": 1.16}, "ground_state": {"method": "r²SCAN", "program": "dft", "energy_above_hull_meV_per_atom": 18, "magnetic_order": "none"}, "notes_on_the_results": {"notes": ["The undoped crystal's own electrons and holes change the coefficient by 10 μV/K or more up to 10¹⁸ per cm³ at 900 K, and the second set's often at heavier doping and lower temperature too. Those values hang on the gap, and on giving electrons and holes the same relaxation time. HSE06 gives these bands a gap of 1.49 eV.", "The bands have a gap of 1.16 eV, against a gap of 1.24 eV without spin–orbit coupling.", "Within 0.3 eV of their top, the valence bands have maxima at L (4 valleys) and at L (4 valleys, 0.15 eV lower). Valleys with a barrier of under 15 meV between them count as one.", "The undoped values hang on the gap, and the coefficient above all on the assumption that electrons and holes have the same relaxation time. At 600 K they hold only for a perfect crystal, since a real one's defects can outnumber so few carriers. At 600 K the coefficient can be tens of μV/K off, since the sums count no state over 18 kT from the Fermi level. At 300 K the gap is too wide for the sums to give them.", "The highest power factor is sought among the dopings of 10¹⁷ to 10²¹ per cm³ that give the coefficient the carriers' own sign, and leave the Fermi level within 0.5 eV of the gap. At 300, 600 and 900 K it is still rising at one of those limits. At 300 K its coefficient is under 100 μV/K in size, so the carriers' own conduction of heat would leave a poor thermoelectric."]}, "run_times": {"this_property": ["r²SCAN+SOC single point with band energies, 3 runs (4 atoms, 6×6×6 k-mesh): from 7 s (bands at 3 k-points) to 21 s (bands at 146 k-points) on 4 vCPUs (AMD EPYC), summing to 37 s.", "BoltzTraP2, band interpolation and Boltzmann transport (4 atoms, 16 bands, 144 irreducible k-points): 13 s on 4 vCPUs (AMD EPYC).", "BoltzTraP2, band interpolation and search for valleys (4 atoms, 16 bands, 144 irreducible k-points): 6 s on 4 vCPUs (AMD EPYC).", "Together these used 3.7 vCPU-minutes."]}}